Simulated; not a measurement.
{"film": "amorphous MgSiO₃", "guest": "Co", "method": "Plane-wave PAW DFT in our DFT code, at Γ, in fixed periodic cells with one added atom of the guest. Many starts were proposed by a learned potential, and r²SCAN found every structure here, with a cutoff of 330 eV, coarse grids and a held total spin. Energies are single points at those structures, with a free spin and the program's search for lower electronic states, in r²SCAN, r²SCAN+rVV10 and PBEsol at 570 eV, and in HSE06 and DD-PBE0 at 510 eV. (The cutoffs are smooth, and the program's warnings quote their upper ends, 10% higher.) Another method may prefer another site, spin or path than r²SCAN's. DD-PBE0 is PBE0 with 1/ε∞ of exact exchange, here 0.4. A full shell with a wide gap was tested for a magnetic state only in r²SCAN. There is no spin–orbit coupling, and no thermal or zero-point term. A cell's highest filled and lowest empty Kohn–Sham levels are given where they lie at the guest, shifted for its images, which can put them outside the gap.", "cells": "The film is modelled by 5 periodic cells, with no surface, which were chosen from 8 for a low energy and a wide gap. They were quenched from the melt, with springs to keep hot anions from pairing: 5 by the learned potential NEP89, under 1 GPa, at a median of about 9 K/ps. The learned potential PET-MAD-S 1.6 then annealed each briefly and kept whichever of 210 or more local disturbances lowered it, and r²SCAN+rVV10 relaxed it to zero stress. This record uses 2 of them.", "check_against_measurements": "We found no measured energy of solution or charge level to check these against. Ten ions' bonds in silica, two silicate glasses and As₂Se₃ were a mean of 3.7% from those in X-ray absorption, and mostly too long, which missed our mark of 3%. The measured ions have compensating charges nearby, which these lack, and six are in a glass of another composition.", "known_errors": "Cells scatter by a median 0.14 eV, and in 10 trials another seed's first search moved the stablest energy by a mean of 0.15 eV (each about 6% of a typical one), and at worst by 0.65 eV. In cells four times as large, 9 energies at charge +1 moved by a mean of 0.02 eV (about 1%), 16 at +2 by 0.10 eV (2%), and 10 at higher charges by 0.25 eV (5%), and at worst by 0.53 eV. About a tenth of charged sites have a potential that is centred away from the guest, and can be further off. VASP's r²SCAN, at the same structures, differed from 21 energies of solution by a mean of 0.04 eV (1.5%). A search twice as hard found a site over 0.1 eV lower for 16 of 81 charges, and ended that much higher for 3. Real films have rarer and deeper sites, and other defects, than a few small cells do, and their density may differ.", "film_alone": {"atoms_in_a_cell": {"Mg": 22, "O": 66, "Si": 22}, "density_g_per_cm3": 2.81, "r²SCAN_permittivity_at_Γ_as_a_median_of_three_cells": {"static": 7.14, "optical": 2.53}, "gap_at_Γ_eV": {"r²SCAN": 4.49, "r²SCAN+rVV10": 4.39, "PBEsol": 3.8, "HSE06": 5.57, "DD-PBE0": 7.84}}, "definitions": "An energy of solution is that of moving one atom from its own crystal (ferromagnetic hcp Co, relaxed in each semilocal method on a dense mesh), or from the vacuum, to the lowest site found in a cell. Any electrons go to or from the middle of that method's gap. A real contact sets another Fermi level, and each eV higher adds the charge × 1 eV, so a negative energy needn't mean that the metal dissolves. A charge is the whole cell's, and needn't be the guest's oxidation state. Its images are corrected by Kumagai and Oba's scheme. Charges from −1 to +3 were tried. A learned potential relaxed over 100 starts in a cell, in its voids and its bonds, and at each charge r²SCAN relaxed the lowest few and some others. In cell 1 r²SCAN also started from low sites found there for Mn, Pt and Ir. In cell 2 r²SCAN also started from low sites found there for Al, Zn and Mg. The guest replaces no atom, so a slow reaction with the film could end lower. A charge has values only if r²SCAN leaves no loose electron, hole or spin in the film in at least half of the cells, though the film's own bonds may take up or give a pair of electrons. A level under 0 or over the gap lies in a band. Two of the film's atoms count as bonded up to 0.33 Å over their covalent radii's sum, unless both are Si, Ge, B or P and they share two or more N, O or C neighbours. A bond is listed as broken or made only if their distance also changes by over 0.5 Å, and a metal's contacts with metals, Si or Ge aren't listed.", "stablest_charge_at_mid-gap": {"r²SCAN": "+2", "r²SCAN+rVV10": "+2", "PBEsol": "+2", "HSE06": "+2", "DD-PBE0": "+2"}, "its_mean_energy_of_solution_eV": {"from_its_crystal": {"r²SCAN": 0.94, "r²SCAN+rVV10": 0.82, "PBEsol": 1.9}, "from_the_free_atom": {"r²SCAN": -3.69, "r²SCAN+rVV10": -4.07, "PBEsol": -3.92, "HSE06": -3.9, "DD-PBE0": -4.36}}, "references'_moments_μB": {"the_free_atom": 3.0, "an_atom_of_its_crystal": {"r²SCAN": 1.8, "r²SCAN+rVV10": 1.7, "PBEsol": 1.6}}, "mean_charge_levels_over_the_valence_edge_eV": {"r²SCAN": {"+3/+2": -0.04, "+2/+1": 2.67, "+1/−1": 3.49}, "r²SCAN+rVV10": {"+3/+2": -0.02, "+2/+1": 2.64, "+1/−1": 3.48}, "PBEsol": {"+3/+2": 0.09, "+2/+1": 2.3, "+1/−1": 2.96}, "HSE06": {"+3/+2": 0.31, "+2/+1": 3.83, "+1/−1": 4.45}, "DD-PBE0": {"+3/+2": 1.34, "+2/+1": 5.51, "+1/−1": 5.96}}, "methods_agree_on": {"the_stablest_charge": true, "the_sign_from_its_crystal": true, "the_sign_from_the_free_atom": true}, "by_charge": {"−1": {"mean_from_its_crystal_eV": {"r²SCAN": 3.85, "r²SCAN+rVV10": 3.83, "PBEsol": 4.42}, "mean_from_the_free_atom_eV": {"r²SCAN+rVV10": -1.06, "PBEsol": -1.4, "HSE06": 0.47, "DD-PBE0": 1.32}, "r²SCAN_lowest_sites": {"cell 1": {"from_its_crystal_eV": 3.91, "charge_correction_in_that_eV": 0.22, "film's_bonds_changed": {"broken": {"Mg–O": 2, "Si–O": 1}, "made": {"Mg–O": 3}}, "neighbours_Å": "O 2.03, O 2.09, Si 2.26", "guest's_Bader_charge_e": 0.39, "cell's_moment_μB": 2.0, "guest's_Hirshfeld_moment_μB": 1.9, "highest_filled_level": {"over_the_film's_valence_edge_eV": 3.15, "share_on_the_guest": 0.91}, "atoms_within_3.6_Å_of_the_guest_xyz": "O 1.69 1.10 -0.26; O -0.37 -1.90 0.79; Si -1.98 0.96 -0.55; O 2.15 -1.66 0.06; Mg -2.13 -1.71 -0.10; Si 1.26 2.64 -0.17; Si 1.07 -2.61 0.97; O -3.08 -0.13 -1.07; O 0.06 3.11 -1.16; O -2.74 1.89 0.58; Mg 3.38 0.17 0.23; O 0.09 1.25 -3.17; O 0.53 0.05 3.38; O 1.05 3.02 1.37; O -2.07 1.98 -1.99; O 1.55 -1.96 -2.52; O -1.24 1.82 2.80"}, "cell 2": {"charge_correction_in_that_eV": 0.21, "film's_bonds_changed": {"broken": {"Mg–O": 6, "Si–O": 1}, "made": {"Mg–O": 8}}, "neighbours_Å": "O 1.98, Si 2.21, O 2.22, O 2.23, Mg 2.58", "guest's_Bader_charge_e": 0.26, "cell's_moment_μB": 2.0, "guest's_Hirshfeld_moment_μB": 1.84, "highest_filled_level": {"over_the_film's_valence_edge_eV": 2.94, "share_on_the_guest": 0.84}, "atoms_within_3.6_Å_of_the_guest_xyz": "O 0.62 1.50 -1.14; Si -0.36 -2.11 0.54; O 2.06 -0.43 0.70; O -0.03 0.83 2.07; Si 1.63 0.68 1.79; Mg -2.11 -0.96 -1.13; O -2.01 1.07 -1.61; Si -0.64 1.80 -2.05; Mg 2.56 1.40 -0.77; O 0.93 -3.04 -0.09; O -1.67 -2.75 -0.22; O -0.97 -1.45 -2.71; O 2.22 2.03 1.18; O -0.42 -2.47 2.19; Mg 2.77 -2.09 -0.11; Mg 0.53 -2.76 -2.18"}}}, "0": {"mean_from_its_crystal_eV": {"r²SCAN": 2.96, "r²SCAN+rVV10": 2.9, "PBEsol": 3.46}, "mean_from_the_free_atom_eV": {"r²SCAN": -1.67, "r²SCAN+rVV10": -2.0, "PBEsol": -2.36, "HSE06": -0.78, "DD-PBE0": -0.22}, "r²SCAN_lowest_sites": {"cell 1": {"from_its_crystal_eV": 2.87, "film's_bonds_changed": {"broken": {"Mg–O": 3}, "made": {"Mg–O": 3}}, "neighbours_Å": "O 2.06, O 2.15, O 2.45, Mg 2.70", "guest's_Bader_charge_e": 0.15, "cell's_moment_μB": 3.0, "guest's_Hirshfeld_moment_μB": 2.43, "highest_filled_level": {"over_the_film's_valence_edge_eV": 3.05, "share_on_the_guest": 0.36}, "lowest_empty_level": {"over_the_film's_valence_edge_eV": 4.3, "share_on_the_guest": 0.35}}, "cell 2": {"from_its_crystal_eV": 3.05, "film's_bonds_changed": {"broken": {"Mg–O": 8, "Si–O": 2}, "made": {"Mg–O": 8, "Si–O": 1}}, "neighbours_Å": "O 1.78, O 1.84, Si 2.20", "guest's_Bader_charge_e": 0.32, "cell's_moment_μB": 1.0, "guest's_Hirshfeld_moment_μB": 1.08, "highest_filled_level": {"over_the_film's_valence_edge_eV": 2.53, "share_on_the_guest": 0.81}, "atoms_within_3.6_Å_of_the_guest_xyz": "O -0.24 0.22 1.75; O 0.11 -0.52 -1.76; Si -0.71 1.84 -0.97; O 0.60 -2.26 1.12; Mg -2.16 -0.29 1.53; Si 1.35 -1.52 -2.02; Mg 1.01 -1.03 2.59; O -2.01 1.33 -1.84; Mg -0.72 2.07 2.12; O 2.75 -0.86 -1.43; O 0.34 2.70 -1.79; O -1.32 3.05 0.22; Mg -1.26 -0.08 -3.16; O 1.11 -2.98 -1.29; O 1.03 3.09 1.33; O -3.56 -0.39 0.20"}}}, "+1": {"mean_from_its_crystal_eV": {"r²SCAN+rVV10": 1.26, "PBEsol": 2.3}, "mean_from_the_free_atom_eV": {"r²SCAN": -3.27, "r²SCAN+rVV10": -3.63, "PBEsol": -3.52, "HSE06": -2.85, "DD-PBE0": -2.77}, "r²SCAN_lowest_sites": {"cell 1": {"from_its_crystal_eV": 1.34, "charge_correction_in_that_eV": 0.22, "film's_bonds_changed": {"broken": {"Mg–O": 1}, "made": {"Mg–O": 2}}, "neighbours_Å": "O 1.86, O 1.91", "guest's_Bader_charge_e": 0.7, "cell's_moment_μB": 2.0, "guest's_Hirshfeld_moment_μB": 1.96, "highest_filled_level": {"over_the_film's_valence_edge_eV": 1.61, "share_on_the_guest": 0.91}, "atoms_within_3.6_Å_of_the_guest_xyz": "O -1.55 -0.46 -0.92; O 1.66 0.54 0.78; Si 1.68 2.04 1.51; Si -2.44 0.73 -1.67; O 0.18 2.64 1.61; Mg 3.09 -0.42 -0.26; O 2.31 -0.56 -2.11; O -2.31 2.15 -0.95; Mg 0.57 -0.57 -3.26; O 0.80 -3.26 -0.53; Mg -1.29 3.14 0.38; O 1.02 -0.53 3.39"}, "cell 2": {"charge_correction_in_that_eV": 0.13, "film's_bonds_changed": {"broken": {"Mg–O": 9}, "made": {"Mg–O": 10}}, "neighbours_Å": "O 1.88, O 2.03", "guest's_Bader_charge_e": 0.78, "cell's_moment_μB": 2.0, "guest's_Hirshfeld_moment_μB": 1.96, "highest_filled_level": {"over_the_film's_valence_edge_eV": 2.19, "share_on_the_guest": 0.83}, "atoms_within_3.6_Å_of_the_guest_xyz": "O -1.50 0.25 1.11; O 1.31 -1.24 -0.93; O 1.18 1.90 -1.29; O 0.21 2.67 1.15; Si 1.79 -2.37 0.20; O 1.30 0.17 2.74; Si -2.52 -0.95 1.49; O 0.51 -2.86 1.10; Si 0.49 3.08 -0.37; O -2.05 -2.33 0.66; Si 1.82 -1.00 -2.52; Mg -1.63 2.10 1.97; O 2.73 -1.49 1.21; O 0.42 -1.00 -3.31"}}}, "+2": {"mean_from_its_crystal_eV": {"r²SCAN": 0.94, "r²SCAN+rVV10": 0.82, "PBEsol": 1.9}, "mean_from_the_free_atom_eV": {"r²SCAN": -3.69, "r²SCAN+rVV10": -4.07, "PBEsol": -3.92, "HSE06": -3.9, "DD-PBE0": -4.36}, "r²SCAN_lowest_sites": {"cell 1": {"from_its_crystal_eV": 1.5, "charge_correction_in_that_eV": 0.98, "film's_bonds_changed": {"broken": {"Mg–O": 3}, "made": {"Mg–O": 4}}, "neighbours_Å": "O 2.01, O 2.04, O 2.05, O 2.16", "guest's_Bader_charge_e": 1.38, "cell's_moment_μB": 3.0, "guest's_Hirshfeld_moment_μB": 2.7, "highest_filled_level": {"over_the_film's_valence_edge_eV": -0.13, "share_on_the_guest": 0.85}, "lowest_empty_level": {"over_the_film's_valence_edge_eV": 2.49, "share_on_the_guest": 0.86}, "atoms_within_3.6_Å_of_the_guest_xyz": "O 1.72 1.01 -0.26; O -1.00 0.10 -1.78; O 0.85 -1.86 0.15; O -1.04 0.62 1.79; O 1.27 -0.24 2.29; Mg 0.34 -2.04 2.01; Si 1.78 2.47 0.50; Si 0.06 0.46 3.06; O -1.68 -2.09 1.57; O 0.28 3.08 0.53; Mg 3.02 0.04 -1.33; Mg -2.81 -0.55 1.65; Si 1.88 -2.88 -0.53; Mg 0.25 -0.09 -3.50; Si -2.20 0.96 -2.56"}, "cell 2": {"charge_correction_in_that_eV": 0.59, "film's_bonds_changed": {"broken": {"Mg–O": 22, "Si–O": 1}, "made": {"Mg–O": 20, "Si–O": 1}}, "neighbours_Å": "O 1.85, O 1.86, O 1.92", "guest's_Bader_charge_e": 1.34, "cell's_moment_μB": 3.0, "guest's_Hirshfeld_moment_μB": 2.64, "highest_filled_level": {"over_the_film's_valence_edge_eV": 0.52, "share_on_the_guest": 0.83}, "lowest_empty_level": {"over_the_film's_valence_edge_eV": 2.7, "share_on_the_guest": 0.79}, "atoms_within_3.6_Å_of_the_guest_xyz": "O 0.32 0.53 1.74; O 0.33 1.22 -1.37; O -0.58 -1.65 -0.81; Mg -1.55 -0.73 -2.38; Si 1.80 0.27 2.37; O -2.71 1.14 -0.94; Si -0.77 -3.02 0.03; O -1.22 -2.51 1.50; O 2.30 -1.26 1.98; O 0.60 -1.09 -3.08; Si 1.21 2.30 -2.13; O -2.31 2.39 1.34"}}}, "+3": {"mean_from_its_crystal_eV": {"r²SCAN": 3.22, "r²SCAN+rVV10": 3.04, "PBEsol": 3.71}, "mean_from_the_free_atom_eV": {"r²SCAN": -1.41, "r²SCAN+rVV10": -1.85, "PBEsol": -2.11, "HSE06": -1.43, "DD-PBE0": -1.78}, "r²SCAN_lowest_sites": {"cell 1": {"from_its_crystal_eV": 3.89, "charge_correction_in_that_eV": 2.12, "film's_bonds_changed": {"broken": {"Mg–O": 6}, "made": {"Mg–O": 7}}, "neighbours_Å": "O 1.85, O 1.91, O 1.94, O 1.97, O 2.19", "guest's_Bader_charge_e": 1.66, "cell's_moment_μB": 4.0, "guest's_Hirshfeld_moment_μB": 3.01, "lowest_empty_level": {"over_the_film's_valence_edge_eV": -0.59, "share_on_the_guest": 0.75}, "atoms_within_3.6_Å_of_the_guest_xyz": "O 0.45 0.13 -1.79; O 1.25 -0.70 1.26; O 0.89 1.69 0.32; O -1.94 -0.07 -0.36; O -0.77 -1.99 0.49; Si -0.37 2.43 1.07; O -0.82 1.41 2.24; Si -2.23 -1.68 -0.21; O -1.39 2.59 -0.25; Mg -0.43 2.06 -2.07; Mg -0.34 -0.61 2.93; Si 1.49 -0.91 -2.53; Si 2.63 -0.04 1.92; Mg 2.22 -2.41 0.41; O 2.06 -2.09 -1.62; Mg -3.19 1.43 -0.30; O -2.04 -2.40 -1.66"}, "cell 2": {"from_its_crystal_eV": 2.55, "charge_correction_in_that_eV": 1.61, "film's_bonds_changed": {"broken": {"Mg–O": 23, "Si–O": 1}, "made": {"Mg–O": 22, "Si–O": 1}}, "neighbours_Å": "O 1.75, O 1.76, O 1.82", "guest's_Bader_charge_e": 1.63, "cell's_moment_μB": 4.0, "guest's_Hirshfeld_moment_μB": 2.98, "lowest_empty_level": {"over_the_film's_valence_edge_eV": -0.26, "share_on_the_guest": 0.81}, "atoms_within_3.6_Å_of_the_guest_xyz": "O 0.39 1.22 -1.20; O 0.38 0.41 1.67; O -0.53 -1.59 -0.69; Mg -1.61 -0.84 -2.42; Si 1.85 0.22 2.43; O -2.71 1.11 -0.91; Si -0.76 -3.04 0.11; O -1.23 -2.50 1.56; O 0.59 -1.14 -3.01; Si 1.25 2.30 -2.07; O 2.33 -1.32 2.13; O -2.30 2.35 1.37"}}}}, "doubts": ["Some of these results are doubtful; see the notes after them."], "notes_on_the_results": {"doubts": ["At charge −1 in cell 2, the film ends 0.31 eV lower in r²SCAN once the guest is taken out again, and that gain isn't counted.", "At charge 0 in cell 1, the state in PBEsol has a moment of about 1 μB, but the structure was found with 3.", "At charge 0 in cell 1, the program questions the state or energy in PBEsol (changed_orbitals).", "At charge 0 in cell 2, the film ends 0.36 eV lower in r²SCAN once the guest is taken out again, and that gain isn't counted.", "At charge 0, the cells' sites rank quite differently in PBEsol and DD-PBE0 than in r²SCAN, so the mean there is probably too high, and its levels unsure.", "At charge +1 in cell 2, the film ends 0.36 eV lower in r²SCAN once the guest is taken out again, and that gain isn't counted.", "At charge +2 in cell 2, the program questions the state or energy in PBEsol (changed_orbitals)."]}, "run_times": ["the guest's starting places, by geometry alone, 2 runs: 11 s each on 4 vCPUs (Intel Xeon).", "relaxations with a learned potential, and not DFT, 20 runs (111 atoms): 8 to 43 s each on one shared H100.", "relaxations at each charge, in r²SCAN at the searches' cutoff, in our DFT code, 2 runs (111 atoms): 409 to 413 s each on one H100.", "relaxations at each charge, in r²SCAN at the searches' cutoff, in our DFT code, 12 runs (111 atoms): 618 to 2,486 s each on 4 vCPUs (AMD EPYC 9755).", "single points in r²SCAN, then r²SCAN+rVV10, then PBEsol, with the search for lower states, in our DFT code, 12 runs (110 to 111 atoms): 44 to 761 s each on 8 vCPUs (AMD EPYC, AMD EPYC 9755).", "single points in HSE06, then DD-PBE0, with the search for lower states, in our DFT code, 2 runs (110 atoms): 12 s each on one H200.", "relaxations of the film with the guest taken out, in r²SCAN at the searches' cutoff, in our DFT code, 5 runs (110 atoms): 64 to 590 s each on 4 vCPUs (AMD EPYC 9755).", "single points in r²SCAN, with the search for lower states, in our DFT code, 5 runs (110 atoms): 51 to 290 s each on 8 vCPUs (AMD EPYC 9755).", "single points in HSE06, then DD-PBE0, with the search for lower states, in our DFT code, 10 runs (111 atoms): 28 to 65 s each on one H100.", "the free atom in r²SCAN, in our DFT code (1 atoms): 367 s on 8 vCPUs (AMD EPYC).", "the free atom in r²SCAN+rVV10, in our DFT code (1 atoms): 169 s on 8 vCPUs (AMD EPYC).", "the free atom in PBEsol, in our DFT code (1 atoms): 37 s on 8 vCPUs (AMD EPYC).", "the free atom in HSE06, in our DFT code (1 atoms): 197 s on 8 vCPUs (AMD EPYC).", "the free atom in DD-PBE0, in our DFT code (1 atoms): 289 s on 8 vCPUs (Intel Xeon).", "the guest's own crystal, relaxed in r²SCAN, in our DFT code (2 atoms): 24 s on 8 vCPUs (AMD EPYC).", "the guest's own crystal, relaxed in r²SCAN+rVV10, in our DFT code (2 atoms): 17 s on 8 vCPUs (AMD EPYC).", "the guest's own crystal, relaxed in PBEsol, in our DFT code (2 atoms): 10 s on 8 vCPUs (AMD EPYC)."]}